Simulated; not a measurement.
{"title": "Co-reactant's ligand exchange, on α-cristobalite SiO₂(101) with 4.9 single silanols per nm²: first SiH₂(NHtBu)₂ binds at O–H and loses NHtBu as tBuNH₂; and in this step NH₃ replaces the grafted group's H with NH₂, releasing H₂", "sort": "co-reactant's ligand exchange", "process": "Steps of this sort occur in a co-reactant's half-cycle of atomic layer deposition. These molecules and this surface are one of many combinations that were calculated for comparison, and need not be a working process.", "equation": "O–SiH₂(NHtBu)* + NH₃ → O–SiH(NH₂)(NHtBu)* + H₂", "notation": "A star marks what is bound to the surface. The atoms before a grafted atom count the surface's hydrogens that its ligands have taken, and it may be bonded to more. NHtBu is tert-butylamido.", "surface": "α-cristobalite SiO₂(101) with 4.9 single silanols per nm², carrying the product of O–H* + SiH₂(NHtBu)₂ → O–SiH₂(NHtBu)* + tBuNH₂. Its Si atom is bonded to one O of the face's own", "molecules": ["SiH₂(NHtBu)₂, bis(tert-butylamino)silane (BTBAS)", "NH₃, ammonia", "H₂, hydrogen"], "series": [{"series": "on α-cristobalite SiO₂(101) with 4.9 single silanols per nm²: first SiH₂(NHtBu)₂ binds at O–H and loses NHtBu as tBuNH₂; and in this step NH₃ replaces the grafted group's L with NH₂, releasing HL", "what_changes": "which ligand L reacts", "here": "H"}, {"series": "on α-cristobalite SiO₂(101) with 4.9 single silanols per nm²: first SiH₂(NHtBu)₂ binds at O–H and loses NHtBu as tBuNH₂; and in this step HY replaces the grafted group's H with Y, releasing H₂", "what_changes": "the molecule HY", "here": "NH₃"}], "method": {"slab": "The slab was cut from the bulk crystal, with two sheets of tetrahedra. Its lowest layers are held at the bulk's places, and their cut bonds are capped with H. Its top was annealed with the learned potential PET-MAD-S 1.6, and r²SCAN+rVV10 then chose among several forms. The cell has r²SCAN+rVV10's own lattice constants. For this record DFT relaxed all but the 40 held atoms of the slab's 129 (Si₃₃C₄H₂₇NO₆₄), in a periodic cell of 12.86 by 12.86 Å at 99° (1.63 nm²) that is 27.5 Å high. Any DFT that went into making the slab beforehand, as for its lattice constants, was done in our DFT code, another plane-wave PAW code.", "dft": "Plane-wave PAW DFT in VASP 6.6.1, with a cutoff of 500 eV, the Γ point alone, Gaussian smearing of 0.01 eV and a dipole correction. Each gas is one molecule in a box, at the same cutoff. The PAW datasets are VASP's C_GW_new, H_GW, N_GW_new, O_GW_new and Si, whose projectors are applied in real space on slabs. Structures were converged on r²SCAN+rVV10's own forces, to 0.03 eV/Å unless a doubt says otherwise, by our optimiser, in which a learned potential only chooses the next point. Each energy is then a single point from a fresh start, with its total moment held at a whole number. Where a closed shell on a slab had orbitals that polarise easily, or a narrow gap, a start with opposed moments was tried too, and a triplet if that won, if the gap was narrow or, in r²SCAN+rVV10, if one atom had filled and empty levels close together. A molecule with a small gap was tried at other total moments. Other methods began from r²SCAN+rVV10's moments, and on a slab kept an open shell's total. The lowest state is given, and that search can miss a lower one. The values in HSE06-D3(BJ), rev-vdW-DF2 and RPBE are such single points on r²SCAN+rVV10's structures, and not those methods' own minima or saddles. RPBE has no dispersion term, so can put a state that dispersion binds, as it does a large adsorbed molecule, far too high. Short launches in RPBE start each run, seed its spins, and print the charges of r²SCAN+rVV10's orbitals, which they then hold still. Their energies and forces, of which VASP can warn, aren't used.", "search": "Paths were searched with the potential PET-MAD (PET-MAD-S 1.6, learned from r²SCAN without spin), with D3(BJ) added. From 5 choices of reacting atoms it relaxed 210 poses with the bonds half made, tried to climb from 32 of them to saddles, and drove the bonds from 20 other starts, and found 48 paths, repeats included. The choices were of these sorts: at the grafted Si, with the molecule's hydrogen going straight to the H; at the grafted Si, with the molecule's proton passed on by an OH bonded to one Si. A second learned potential made 171 further searches for saddles and relaxed 200 poses of the adsorbed gas. The path that is given began as the second potential's proposal. 7 of the lowest paths were then tried in DFT. The record gives one that runs downhill from the gas if there is one, and otherwise the lowest, preferring those without side reactions. Each saddle has a negative curvature in DFT, and was followed down on both sides. A lower path, or another reaction altogether, may exist. Any barrier between the gas and the path's start wasn't searched for in DFT.", "clusters": "A value “on a cluster” is the slab's in HSE06-D3(BJ), plus the named method's less HSE06-D3(BJ)'s on H12N2O2Si2, which is cut from each structure around the reacting atoms, with H on its 5 cut bonds. A gas is its own cluster. Those runs are PySCF's, all-electron and scalar-relativistic (X2C), with density fitting and no counterpoise correction. The functionals are in x2c-TZVPPall with added diffuse functions, and the VV10 and rVV10 terms are evaluated on densities that were converged without them. CCSD(T) is on restricted Hartree–Fock orbitals in x2c-TZVPPall, with a frozen core, and without the empty natural orbitals that MP2 and HSE06 hardly fill. MP2 adds those orbitals and the step to x2c-QZVPPall with diffuse functions, without extrapolating. Whatever the cluster leaves out, such as most of a molecule's binding by dispersion, stays the hybrid's. As a test of the cut, the change from r²SCAN+rVV10 to HSE06-D3(BJ) in the barrier differs by 0.04 eV between cluster and slab, or 2% of that value. In six other cases, ωB97M-V's values on a cluster lay a mean 0.07 eV (6%) from its values on the whole slab in our DFT code, mostly binding more, and 0.19 eV (25%) for one adsorption.", "zero_point_terms": "They are harmonic, from the vibrations of 13 atoms at and around the reacting bonds, with all the others held. Each is for r²SCAN+rVV10's own states, and needn't suit a method whose value is between others. DFT's are from central differences of 0.03 Å, which soften the turning of an X–H, so that a free H₂'s or HF's reads up to about 200i cm⁻¹. "}, "known_errors": ["This sort of step missed our check against measurements. Against 4 measured apparent activation energies, of silanes with silica's OH and of water with Al–CH₃, with zero-point terms added, r²SCAN+rVV10 was off by 0.27 eV on average (31% of their mean size), and too low in 2. On the same structures the error was 0.26 eV (30%) in HSE06-D3(BJ), 0.28 eV (33%) in rev-vdW-DF2, 0.48 eV (56%) in RPBE. Of 5 differences over 0.3 eV between those cases, r²SCAN+rVV10 had the right sign in 3, and was off by 0.45 eV (55%) on average. One reference was measured in supercritical CO₂, and one is our slope through two measured rates. No barrier of a metal precursor, or on a nitride, was checked. As a rough test of energies, one molecule's ligand exchanges in r²SCAN+rVV10 released this share of a whole cycle's measured heat, which includes the film's condensation: 72% for Al₂O₃. These checks, and any counts of repeated searches, are from calculations in our DFT code, another code. On our DFT code's structures for 81 cases, VASP's barriers and energies differed from that code's by a mean 0.016 eV in r²SCAN+rVV10 (1.4% of their mean size), by 0.009 eV or less in HSE06-D3(BJ) and RPBE (under 1%), and by 0.031 eV in rev-vdW-DF2 (3%). In the 38 quickest of 64 cases that were repeated whole, r²SCAN+rVV10's values differed by a median 0.013 eV (1%). But three of those searches ended with another path or site, and had values up to fourfold, or 1.5 eV, apart.", "In 97 random steps of this kind, searched with one potential, a second search with twice the tries found a path more than 0.1 eV lower, or one with no barrier, in 16, where barriers averaged 0.9 eV. Three slower ones hadn't ended, and neither search can find a mechanism that wasn't among its routes.", "In our DFT code, a finer k-mesh moved barriers and reaction energies by under 0.01 eV on average (under 1%), and by 0.17 eV at most.", "Energies are electronic ones, extrapolated to no smearing, with no zero-point, thermal or entropy terms and no spin–orbit coupling. They hold for this slab and coverage, and the slab's size wasn't varied for this case."], "doubts": ["Some of these results are doubtful; see the notes after them."], "reacting_bonds": {"site_and_mechanism": "at the grafted Si, with the molecule's proton passed on by an OH bonded to one Si", "bonds_to_form": ["Si112–N130", "H131–O97", "H108–H114"], "bonds_to_break": ["N130–H131", "O97–H108", "Si112–H114"]}, "outcome": "One saddle was found on the path.", "values": [{"quantity": "barrier", "definition": "The energy of the saddle less that of the adsorbed complex. The path itself starts 1.05 eV above the latter, and no barrier between those two was calculated.", "eV": {"r²SCAN+rVV10": 1.47, "CCSD(T) on a cluster": 1.8, "HSE06-D3(BJ)": 1.57, "rev-vdW-DF2": 1.44, "RPBE": 1.67, "ωB97M-V on a cluster": 1.76}, "agreement": "The slab's 3 methods with dispersion span 0.13 eV, or 9% of r²SCAN+rVV10's value.", "zero_point_term_to_add_eV": {"r²SCAN+rVV10": -0.03}}, {"quantity": "saddle's energy from the gas", "definition": "The energy of the saddle less that of the reactants apart. It's negative where the saddle lies below the gas's level.", "eV": {"r²SCAN+rVV10": 0.78, "CCSD(T) on a cluster": 1.11, "HSE06-D3(BJ)": 0.88, "rev-vdW-DF2": 0.79, "RPBE": 1.31, "ωB97M-V on a cluster": 1.07}, "agreement": "The slab's 3 methods with dispersion agree on the sign, and span 0.10 eV, or 13% of r²SCAN+rVV10's value. RPBE, without dispersion, has the same sign as r²SCAN+rVV10.", "zero_point_term_to_add_eV": {"r²SCAN+rVV10": 0.07}}, {"quantity": "reverse barrier", "definition": "The energy of the saddle less that of the path's end.", "eV": null, "withheld_because": ["The path's end lies far above the products apart, with the same bonds, so it's a strained form, and not the product at rest."]}, {"quantity": "adsorption energy", "definition": "The energy of the adsorbed complex less that of the reactants apart. It's negative where the gas binds, before it reacts. Only places near the reacting sites were searched.", "eV": {"r²SCAN+rVV10": -0.68, "CCSD(T) on a cluster": -0.69, "HSE06-D3(BJ)": -0.69, "rev-vdW-DF2": -0.64, "RPBE": -0.36, "ωB97M-V on a cluster": -0.69}, "agreement": "The slab's 3 methods with dispersion agree on the sign, and span 0.05 eV, or 7% of r²SCAN+rVV10's value. RPBE, without dispersion, has the same sign as r²SCAN+rVV10.", "zero_point_term_to_add_eV": {"r²SCAN+rVV10": 0.1}}, {"quantity": "reaction energy", "definition": "The energy of the products apart less that of the reactants apart. It's negative where the step releases energy. The surface after was relaxed from this path's end, and may not be in its lowest form.", "eV": {"r²SCAN+rVV10": -0.79, "CCSD(T) on a cluster": -0.69, "HSE06-D3(BJ)": -0.69, "rev-vdW-DF2": -0.74, "RPBE": -0.4, "ωB97M-V on a cluster": -0.71}, "agreement": "The slab's 3 methods with dispersion agree on the sign, and span 0.10 eV, or 13% of r²SCAN+rVV10's value. RPBE, without dispersion, has the same sign as r²SCAN+rVV10.", "zero_point_term_to_add_eV": {"r²SCAN+rVV10": -0.15}}, {"quantity": "reaction energy before anything leaves", "definition": "The energy of the path's end less that of the reactants apart.", "eV": null, "withheld_because": ["The path's end lies far above the products apart, with the same bonds, so it's a strained form, and not the product at rest."]}, {"quantity": "desorption energy of what leaves", "definition": "The energy of the products apart less that of the path's end. It includes the surface's relaxation afterwards, and no barrier to it was searched for.", "eV": null, "withheld_because": ["The path's end lies far above the products apart, with the same bonds, so it's a strained form, and not the product at rest."]}], "rate_constants": {"about": "log₁₀ of rates in s⁻¹ over one saddle at one site, by harmonic transition-state theory. Each takes its method's energies, and r²SCAN+rVV10's quantum vibrations of the atoms that the zero-point terms cover, with those under 50 cm⁻¹ raised to that. The spread is that of the methods with dispersion. It isn't the whole error, since tunnelling, other paths, anharmonic motion and the other atoms' entropy are left out. None is given where a barrier is too low for the theory, or from a molecule that the method binds by under 3kT. They haven't been checked against measurements, and aren't rates of growth or etching.", "tables": [{"of": "From the gas over the saddle. It's for a free site and an ideal gas at 1 Torr, and holds while adsorbed molecules mostly desorb again. None is given where they would mostly fill the site.", "rates": [{"celsius": 100, "log10_per_second": {"r²SCAN+rVV10": -10.0, "CCSD(T) on a cluster": -14.4, "HSE06-D3(BJ)": -11.3, "rev-vdW-DF2": -10.1, "RPBE": -17.1, "ωB97M-V on a cluster": -13.8}, "spread_in_decades": 4.4}, {"celsius": 200, "log10_per_second": {"r²SCAN+rVV10": -7.7, "CCSD(T) on a cluster": -11.2, "HSE06-D3(BJ)": -8.8, "rev-vdW-DF2": -7.8, "RPBE": -13.3, "ωB97M-V on a cluster": -10.8}, "spread_in_decades": 3.5}, {"celsius": 300, "log10_per_second": {"r²SCAN+rVV10": -6.2, "CCSD(T) on a cluster": -9.1, "HSE06-D3(BJ)": -7.1, "rev-vdW-DF2": -6.3, "RPBE": -10.9, "ωB97M-V on a cluster": -8.8}, "spread_in_decades": 2.9}, {"celsius": 400, "log10_per_second": {"r²SCAN+rVV10": -5.2, "CCSD(T) on a cluster": -7.7, "HSE06-D3(BJ)": -5.9, "rev-vdW-DF2": -5.3, "RPBE": -9.1, "ωB97M-V on a cluster": -7.3}, "spread_in_decades": 2.5}]}, {"of": "From the adsorbed complex over the saddle. The molecule can desorb instead, so this doesn't rank gases by how readily they react.", "rates": [{"celsius": 100, "log10_per_second": {"r²SCAN+rVV10": -7.9, "CCSD(T) on a cluster": -12.4, "HSE06-D3(BJ)": -9.4, "rev-vdW-DF2": -7.5, "RPBE": -10.7, "ωB97M-V on a cluster": -11.9}, "spread_in_decades": 4.9}, {"celsius": 200, "log10_per_second": {"r²SCAN+rVV10": -4.0, "CCSD(T) on a cluster": -7.5, "HSE06-D3(BJ)": -5.1, "rev-vdW-DF2": -3.7, "RPBE": -6.1, "ωB97M-V on a cluster": -7.1}, "spread_in_decades": 3.8}, {"celsius": 300, "log10_per_second": {"r²SCAN+rVV10": -1.4, "CCSD(T) on a cluster": -4.4, "HSE06-D3(BJ)": -2.3, "rev-vdW-DF2": -1.2, "RPBE": -3.2, "ωB97M-V on a cluster": -4.0}, "spread_in_decades": 3.2}, {"celsius": 400, "log10_per_second": {"r²SCAN+rVV10": 0.4, "CCSD(T) on a cluster": -2.1, "HSE06-D3(BJ)": -0.4, "rev-vdW-DF2": 0.6, "RPBE": -1.2, "ωB97M-V on a cluster": -1.8}, "spread_in_decades": 2.7}]}]}, "notes": ["A separate search over sites and conformers found no product of this equation alone that lies more than 0.05 eV below this path's.", "HSE06-D3(BJ)'s exact exchange is on VASP's coarser grid (PRECFOCK = Fast). "], "states": {"about": "All of these are r²SCAN+rVV10's, unless a key names another method. An atom's number is its place in the cell, and a bonded neighbour is any atom within about 1.3 times the sum of the covalent radii, which at a saddle can be a mere contact. Energies count from the surface before the step, with any arriving gas far away. An imaginary wavenumber is from DFT's curvature along a direction that the optimiser's model gave, so its size is roughly a lower limit. Stiff vibrations are the harmonic ones above 1300 cm⁻¹, of the atoms around the reacting bonds alone. A slab's gap and edges are those of the whole thin slab at its k-points, surface states and underside included, so they aren't the material's own. Where a molecule has no bound empty level, its LUMO is a state of its box. The dipole is the whole cell's, and is positive where its positive end is on top. Bader's charges are from VASP's smooth valence density, in basins that critic2 found, and in tests lay up to 0.23 e from those of our DFT code (about 6% of Si's, and 10% of H's). ", "in_order": [{"state": "the surface before the step", "is": "a minimum", "lengths_Å": {"H108–H114": 4.09, "O97–H108": 0.97, "Si112–H114": 1.48}, "stiff_vibrations_per_cm": [1354, 2215, 2222, 3390, 3726], "bonded_neighbours_Å": {"O97": "H108 0.97, Si73 1.63", "H108": "O97 0.97", "Si112": "H113 1.48, H114 1.48, O104 1.63, N119 1.74", "H114": "Si112 1.48"}, "bader_charges_e": {"O97": -1.48, "H108": 0.68, "Si112": 2.89, "H114": -0.65}, "gap_eV": {"r²SCAN+rVV10": 5.27, "HSE06-D3(BJ)": 6.1}, "band_edges_from_the_vacuum_eV": {"r²SCAN+rVV10": {"highest_filled": -6.45, "lowest_empty": -1.18}, "HSE06-D3(BJ)": {"highest_filled": -7.13, "lowest_empty": -1.03}}, "dipole_e_Å": 0.26}, {"state": "the arriving gas", "is": "a molecule of NH₃", "lengths_Å": {"N130–H131": 1.01}, "stiff_vibrations_per_cm": [1663, 1665, 3449, 3570, 3574], "bonded_neighbours_Å": {"N130": "H132 1.01, H131 1.01, H133 1.01", "H131": "N130 1.01"}, "bader_charges_e": {"N130": -1.23, "H131": 0.41}, "homo_lumo_gap_eV": {"r²SCAN+rVV10": 6.21, "HSE06-D3(BJ)": 6.75}}, {"state": "the adsorbed complex", "is": "a minimum off the path, the lowest that was found with the gas whole, which may lie at another site", "energy_eV": -0.68, "lengths_Å": {"N130–H131": 1.02, "N130–H102": 1.82, "N130–H111": 2.08}, "bonded_neighbours_Å": {"H102": "O99 0.99", "H111": "O107 0.97", "N130": "H132 1.02, H133 1.02, H131 1.02", "H131": "N130 1.02"}, "bader_charges_e": {"H102": 0.66, "H111": 0.7, "N130": -1.31, "H131": 0.49, "sum over the atoms from the gas": 0.07}, "gap_eV": {"r²SCAN+rVV10": 5.31, "HSE06-D3(BJ)": 6.02}, "dipole_e_Å": 0.56}, {"state": "the path's start", "is": "a minimum", "energy_eV": 0.37, "lengths_Å": {"Si112–N130": 2.01, "H131–O97": 2.31, "H108–H114": 1.3, "N130–H131": 1.02, "O97–H108": 1.0, "Si112–H114": 1.53}}, {"state": "the saddle", "is": "a saddle", "energy_eV": 0.78, "lengths_Å": {"Si112–N130": 1.87, "H131–O97": 1.52, "H108–H114": 0.87, "N130–H131": 1.08, "O97–H108": 1.38, "Si112–H114": 1.82}, "angles_deg": {"H131–N130–Si112": 109, "H114–Si112–N130": 85, "N130–H131–O97": 156, "H108–O97–H131": 74, "O97–H108–H114": 173, "Si112–H114–H108": 110}, "imaginary_wavenumber_per_cm": 551, "bonded_neighbours_Å": {"O97": "Si73 1.59", "H108": "H114 0.87", "Si112": "H113 1.48, H114 1.82, O104 1.63, N119 1.73, N130 1.87", "H114": "H108 0.87, Si112 1.82", "N130": "H133 1.02, H132 1.02, H131 1.08, Si112 1.87", "H131": "N130 1.08"}, "bader_charges_e": {"O97": -1.47, "H108": 0.36, "Si112": 3.01, "H114": -0.43, "N130": -1.55, "H131": 0.59}, "gap_eV": {"r²SCAN+rVV10": 5.42, "HSE06-D3(BJ)": 6.1}, "dipole_e_Å": 0.68}, {"state": "the path's end", "is": "a minimum", "energy_eV": -0.13, "lengths_Å": {"Si112–N130": 1.73, "H131–O97": 0.99, "H108–H114": 0.74, "N130–H131": 1.78, "O97–H108": 2.4, "Si112–H114": 2.99}, "stiff_vibrations_per_cm": [1353, 1572, 2252, 3181, 3434, 3493, 3572, 4476], "bonded_neighbours_Å": {"O97": "H131 0.99, Si73 1.61", "H108": "H114 0.74", "Si112": "H113 1.47, O104 1.62, N130 1.73, N119 1.74", "H114": "H108 0.74", "N130": "H133 1.01, H132 1.01, Si112 1.73", "H131": "O97 0.99"}, "bader_charges_e": {"O97": -1.53, "H108": -0.02, "Si112": 3.02, "H114": 0.01, "N130": -1.66, "H131": 0.69}, "gap_eV": {"r²SCAN+rVV10": 5.62, "HSE06-D3(BJ)": 6.42}, "dipole_e_Å": 0.51}, {"state": "the surface after the step", "is": "a minimum", "lengths_Å": {"Si112–N130": 1.73, "H131–O97": 0.99, "N130–H131": 1.76}, "stiff_vibrations_per_cm": [1381, 1570, 2254, 3102, 3372, 3502, 3583], "bonded_neighbours_Å": {"O97": "H131 0.99, Si73 1.61", "Si112": "H113 1.47, O104 1.62, N119 1.73, N130 1.73", "N130": "H133 1.01, H132 1.01, Si112 1.73", "H131": "O97 0.99"}, "bader_charges_e": {"O97": -1.52, "Si112": 3.01, "N130": -1.67, "H131": 0.68}, "gap_eV": {"r²SCAN+rVV10": 5.53, "HSE06-D3(BJ)": 6.33}, "band_edges_from_the_vacuum_eV": {"r²SCAN+rVV10": {"highest_filled": -6.48, "lowest_empty": -0.95}, "HSE06-D3(BJ)": {"highest_filled": -7.19, "lowest_empty": -0.86}}, "dipole_e_Å": 0.48}, {"state": "the leaving gas", "is": "a molecule of H₂", "lengths_Å": {"H108–H114": 0.74}, "stiff_vibrations_per_cm": [4375], "bonded_neighbours_Å": {"H108": "H114 0.74", "H114": "H108 0.74"}, "bader_charges_e": {"H108": -0.03, "H114": 0.03}, "homo_lumo_gap_eV": {"r²SCAN+rVV10": 10.86, "HSE06-D3(BJ)": 11.46}}]}, "structures": {"about": "Positions in Å of the reacting groups and the atoms that hold them, with the vacuum along +z. The slab is periodic in its plane, so two bonded atoms may be printed a cell apart. The minima and saddles are r²SCAN+rVV10's.", "the path's start": "Si73 4.94 7.31 12.38; O97 5.06 7.67 13.96; O104 4.94 11.95 14.40; H108 4.64 8.55 14.14; Si112 4.47 10.73 15.42; H113 4.81 11.47 16.68; H114 4.26 9.79 14.23; N119 2.81 10.33 15.86; N130 6.07 9.58 15.80; H131 5.82 8.59 15.94; H132 6.72 9.55 15.01; H133 6.59 9.90 16.62", "the saddle": "Si73 4.90 7.34 12.42; O97 4.86 7.81 13.94; O104 4.99 11.92 14.38; H108 4.39 9.11 13.85; Si112 4.59 10.74 15.44; H113 4.88 11.44 16.71; H114 4.19 9.96 13.84; N119 3.00 10.09 15.74; N130 5.96 9.48 15.53; H131 5.67 8.61 14.94; H132 6.84 9.80 15.12; H133 6.16 9.21 16.49", "the path's end": "Si73 4.90 7.39 12.46; O97 4.87 7.71 14.04; O104 5.02 11.92 14.36; H108 3.76 9.77 13.49; Si112 4.81 11.01 15.68; H113 4.98 11.90 16.84; H114 4.06 10.12 12.92; N119 3.24 10.27 15.78; N130 5.97 9.74 15.54; H131 5.37 8.46 14.46; H132 6.89 9.96 15.17; H133 6.10 9.13 16.35"}, "notes_on_the_results": {"doubts": ["The path's start lies 1.05 eV above the adsorbed complex. No path up to it was converged, so a higher saddle may lie there. Or a much easier way may start from that complex."]}, "run_times": ["search for the lowest product with the learned potential PET-MAD and D3(BJ), 2 runs (133 to 145 atoms): 445 to 955 s each on 16 vCPUs (AMD EPYC, Intel Xeon).", "first guesses at the step's saddles with the learned potential PET-MAD and D3(BJ), 2 runs (133 to 145 atoms): 590 to 638 s each on 16 vCPUs (AMD EPYC, Intel Xeon).", "relaxations with a learned potential, and not DFT, 3 runs (129 to 133 atoms): 27 to 52 s each on one shared H100.", "checks of the proposed structures with the learned potential PET-MAD and D3(BJ), 3 runs (133 to 145 atoms): 39 to 1,399 s each on 8 vCPUs (AMD EPYC, Intel Xeon).", "search for the step's paths with the learned potential PET-MAD and D3(BJ) (133 atoms): 6,376 s on 16 vCPUs (AMD EPYC).", "searches for saddles and their ends with a learned potential, and not DFT, 3 runs (133 atoms): 46 to 148 s each on one shared H100.", "single points of a molecule or a capped cluster in HSE06-D3(BJ), ωB97M-V, r²SCAN+rVV10, in a triple-zeta basis, in PySCF, 7 runs (2 to 18 atoms): 4 to 100 s each on 8 vCPUs (AMD EPYC, Intel Xeon).", "CCSD(T) of a molecule or a capped cluster in a triple-zeta basis, with MP2 in a quadruple-zeta one, in PySCF, 7 runs (2 to 18 atoms): 3 to 202 s each on 8 vCPUs (AMD EPYC, Intel Xeon)."]}